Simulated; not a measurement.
{"formula": "Li2SrGeO2S2", "space_group": "C2", "property": "electric field gradients and quadrupole couplings", "method": {"name": "r²SCAN", "program": "dft", "known_error": "In our tests on 74 crystals, 83 quadrupole couplings of various elements lay typically 10% from the measured ones, and within 25% four times in five, though small ones can be far off."}, "notes": ["The gradients are for atoms at rest. Vzz is the tensor's principal value of largest size. A coupling is the size of eQVzz/h, for the isotope's tabulated quadrupole moment Q (Stone, IAEA, INDC(NDS)-0833, 2021).", "The remaining notes are on the crystal's structure and ground state.", "The gap in r²SCAN is typically 20 to 30% too narrow, by our tests."], "caution": "Some of these results are doubtful; see the notes after them.", "values": {"sites": {"Li": {"Vzz_1e21_V_per_m2": -0.3, "asymmetry": 0.71, "Vzz_axis": "at 29° to its shortest bond (to O)", "isotope": "7Li", "quadrupole_coupling_size_MHz": 0.291, "highest_NQR_line_MHz": 0.157}, "Sr": {"Vzz_1e21_V_per_m2": -9.87, "asymmetry": 0.33, "isotope": "87Sr", "quadrupole_coupling_size_MHz": 72.8, "highest_NQR_line_MHz": 12.0}, "Ge": {"Vzz_1e21_V_per_m2": 5.43, "asymmetry": 0.83, "isotope": "73Ge", "quadrupole_coupling_size_MHz": 25.7, "highest_NQR_line_MHz": 4.04}, "O": {"Vzz_1e21_V_per_m2": 8.89, "asymmetry": 0.16, "isotope": "17O", "quadrupole_coupling_size_MHz": 5.5, "highest_NQR_line_MHz": 1.64}, "S": {"Vzz_1e21_V_per_m2": 13.0, "asymmetry": 0.15, "isotope": "33S", "quadrupole_coupling_size_MHz": 21.9, "highest_NQR_line_MHz": 11.0}}}, "structure": {"cell": {"a": 9.163, "b": 5.259, "c": 6.496, "beta": 116.74}, "sites": [["Li", "4c", 0.1735, 0, 0.522], ["Sr", "2a", 0, 0.2909, 0], ["Ge", "2b", 0, 0.5261, 0.5], ["O", "4c", 0.1331, 0.3375, 0.4383], ["S", "4c", 0.1161, 0.7745, 0.8095]], "relaxed_in": "r²SCAN", "starting_structure": "a calculated one from the Open Quantum Materials Database"}, "ground_state": {"method": "r²SCAN", "program": "dft", "energy_above_hull_meV_per_atom": 56, "magnetic_order": "none"}, "notes_on_the_results": {"notes": ["Where the asymmetry is near 1, Vzz's sign and axis say little.", "The remaining notes are on the crystal's structure and ground state.", "The crystal's relaxation moved far from the starting structure."]}, "run_times": {"this_property": ["r²SCAN single point with electric field gradients (8 atoms, 288 k-points): 20 s on 4 vCPUs (Intel Xeon)."]}}